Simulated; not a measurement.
{"formula": "AgAuTe4", "space_group": "P2/c", "property": "the elastic constants, and the bulk, shear and Young's moduli", "method": {"name": "small strains, starting from the crystal as relaxed in optB88-vdW", "program": "VASP 6.6.1", "run_in": "optB88-vdW", "as_run": ["VASP strained the relaxed crystal, in optB88-vdW."], "by_quantity": ["bulk modulus: optB88-vdW, Hill's mean"], "in_general": "The cell is strained slightly along each independent direction, its atoms are relaxed, and the elastic constants are read from the stresses, in the ground state's own method and magnetic order. The moduli are Hill's means for a dense polycrystal at 0 K. They say how a perfect crystal gives at first, and nothing of when it yields or breaks. Our DFT code, VASP or ABINIT gives the forces and stresses, and our own scripts fit the constants to them. Outside our DFT code they also relax the atoms, and they correct VASP's stress for its cutoff."}, "notes": ["VASP strained the relaxed crystal, in optB88-vdW."], "values": {"bulk_modulus_in_GPa": 35, "shear_modulus_in_GPa": 19, "Young's_modulus_in_GPa": 49}, "structure": {"cell": {"a": 9.04, "b": 4.51, "c": 10.313, "beta": 124.25}, "sites": [["Ag", "2e", 0, 0.0133, 0.25], ["Au", "2b", 0.5, 0.5, 0], ["Te", "4g", 0.2008, 0.473, 0.203], ["Te", "4g", 0.3085, 0.0879, 0.047]], "relaxed_in": "optB88-vdW", "starting_structure": "a measured one from the Crystallography Open Database"}, "notes_on_the_results": {"notes": ["Elastic constants in GPa (atoms relaxed under strains of about 2%, x along a and y in the plane of a and b): C₁₁ = 58.8, C₁₂ = 27.4, C₁₃ = 22.4, C₂₂ = 44.5, C₂₃ = 17.1, C₃₃ = 83.1, C₄₄ = 15.7, C₅₅ = 24.2, C₆₆ = 28.3, C₁₅ = −4.9, C₂₅ = −6.9, C₃₅ = 9.2, C₄₆ = −7.2.", "A polycrystal, by Hill's mean: bulk modulus 34.6 GPa, shear modulus 19.5 GPa, Young's modulus 49.2 GPa, Poisson's ratio 0.26."]}, "run_times": {"this_calculation": ["The learned potential PET-OMat, finite-difference Hessian to precondition DFT's relaxation, 8 runs (12 atoms): 11 to 13 s each on 4 vCPUs (AMD EPYC), summing to 95 s.", "VASP, optB88-vdW relaxation in a fixed cell for the elastic constants, 8 runs (12 atoms, 637 k-points): from 24 min (3 steps) to 95 min (5 steps) on 16 vCPUs, summing to 7.1 h.", "Together these used 114 vCPU-hours."]}}